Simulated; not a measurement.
{"formula": "Fe2Co2Ni3", "space_group": "C2/m", "property": "band gap", "method": {"name": "HSE06, without phonons or spin–orbit coupling", "program": "dft", "known_error": "In our tests HSE06 closed several narrow gaps, of up to 0.3 eV, and an optical one of 0.75 eV. A zero can also be false where the real crystal has a lower symmetry."}, "notes": ["The remaining notes are on the crystal's structure and ground state.", "r²SCAN puts the magnetic metals Cr, Fe and Co too low in energy beside many of their compounds, so one that has been made can seem unstable, most of all where that element is among its competing phases.", "r²SCAN can give a metal moments that are too large, or that the real one lacks, and can choose the wrong order."], "structure": {"cell": {"a": 8.5, "b": 3.115, "c": 5.924, "beta": 99.33}, "sites": [["Fe", "4i", 0.4302, 0, 0.2785], ["Co", "4i", 0.1436, 0, 0.4297], ["Ni", "2a", 0, 0, 0], ["Ni", "4i", 0.2843, 0, 0.8572]], "relaxed_in": "r²SCAN", "starting_structure": "a calculated one from the Alexandria database"}, "values": {"band_gap_eV": 0.0}, "ground_state": {"method": "r²SCAN", "program": "dft", "energy_above_hull_meV_per_atom": 87, "band_gap_eV": 0.0, "magnetic_order": "ferromagnetic"}, "notes_on_the_results": {"notes": ["Neither spin has a gap at the Fermi level in HSE06."]}, "run_times": {"this_property": ["HSE06 single point with band energies (7 atoms, 225 k-points, bands at 14 k-points, spin-polarised): 56 s on 16 vCPUs (AMD EPYC).", "HSE06 single point (7 atoms, 225 k-points, spin-polarised): 48 s on 16 vCPUs (AMD EPYC).", "Together these used 28 vCPU-minutes."]}}